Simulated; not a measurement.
{"formula": "TaSe2", "space_group": "P6_3/mmc", "property": "relaxed structure and formation energy", "method": {"name": "r²SCAN+rVV10", "program": "dft", "known_error": "On layered crystals in our tests, it missed measured formation enthalpies by 0.08 eV per atom and volumes by 1.9% on average. Its competing phases and elements may have used any of our builds. Put on one zero, their energies agreed within 0.13 meV per atom in nine of ten, but about one magnetic run in fifty ended in another state."}, "notes": ["A learned potential took the relaxation's first steps, and DFT finished it. No distortion of lower symmetry was looked for, except any that an order of spins or orbitals brings, so the crystal may be unstable against one.", "The values with spin–orbit coupling rest on a further run, with no atom moved and the spins started along c. All the others leave it out.", "The hull is built from a list of measured and predicted phases of these elements, in the same method. Most of those were relaxed by a learned potential and then loosely by DFT, which in a few left the potential's cell as it was.", "In our tests the cohesive energies of 22 transition metals missed by 0.4 eV per atom on average, and a compound carries its elements' errors in proportion.", "The formation energy is relative to bcc Ta and trigonal Se.", "Its gap is called direct or indirect in the zone of the magnetic cell, which is 4 times as large as the crystal's primitive cell and folds its bands.", "Its band edges weren't searched for again with spin–orbit coupling, so its gap with that may be too wide. Its two gaps alone don't show whether spin–orbit coupling has inverted the bands.", "The magnetic orders were compared without spin–orbit coupling, which is strong on Ta, and can change which is lowest.", "r²SCAN+rVV10 can choose the wrong magnetic order, or give one to a crystal that really has none."], "caution": "Some of these results are doubtful; see the notes after them.", "structure": {"cell": {"a": 3.45, "c": 13.072}, "sites": [["Ta", "2c", "1/3", "2/3", 0.25], ["Se", "4f", "1/3", "2/3", 0.6224]], "relaxed_in": "r²SCAN+rVV10", "before_relaxation": {"source": "a calculated one from the Materials Project", "space_group": "P6_3/mmc", "cell": {"a": 3.474, "c": 13.421}, "sites": [["Ta", "2c", "1/3", "2/3", 0.25], ["Se", "4f", "1/3", "2/3", 0.6259]]}}, "values": {"formation_energy_eV_per_atom": -0.942, "energy_above_hull_meV_per_atom": 0, "cohesive_energy_eV_per_atom": 5.52, "band_gap_eV": 0.17, "gap_is_direct": false, "least_direct_gap_eV": 0.27, "density_g_per_cm3": 8.35, "volume_Å3_per_atom": 22.46, "magnetic_order": "antiferromagnetic", "kind_of_order_is_decided_in_this_method": true, "net_moment_μB_per_formula_unit": 0.0, "formation_energy_with_spin_orbit_eV_per_atom": -0.94, "band_gap_with_spin_orbit_eV": 0.08, "dimensions_of_bonding": 2, "is_polar": false, "nearest_neighbours_Å": {"Ta–Se": 2.6}, "neighbours": {"Ta": "6 Se at 2.60 Å and 6 Ta at 3.45 Å [TaSe₆ trigonal prism]", "Se": "3 Ta at 2.60 Å"}, "lowest_mixture_of_other_formulas": [{"formula": "Ta7Se12", "space_group": "C2/m", "share_of_atoms": 0.704, "formation_energy_eV_per_atom": -0.915, "structure_is_by_analogy": true}, {"formula": "TaSe3", "space_group": "P2_1/m", "share_of_atoms": 0.296, "formation_energy_eV_per_atom": -0.762, "structure_is_from": "the Materials Project"}], "energy_above_that_mixture_meV_per_atom": -72}, "measured": ["Measured: band gap 0 eV (2H, a metal, no gap).", "Measured: band gap 0 eV (a metal, no gap).", "Measured: density 8.669 g/cm³ (2H).", "Measured: density 8.66 g/cm³ (2H).", "Measured: volume 21.58 Å³/atom (diffraction)."], "notes_on_the_results": {"notes": ["Through its 6 Se, Ta shares edges with 6 Ta.", "The strongest bonds, judged by their lengths, form layers, and the shortest contact between those is Se–Se at 3.77 Å.", "Another structure of this formula, one from the Materials Project in space group P-6m2, lies 4 meV per atom above the crystal, which counts as a tie, and has nearly the same volume.", "In its magnetic order, a distortion shifts atoms by up to 0.02 Å, which is averaged out in the structure that is given.", "Calculated moments can open a gap as narrow as this crystal's in one that is really a metal, as r²SCAN's do in TaSe₂, though a real gap may also be wider."]}, "run_times": {"relaxation_and_ground_state": ["r²SCAN+rVV10 single point, 5 runs (6 atoms): from 8 s (432 k-points, light settings) to 24 s (576 k-points, spin-polarised, light settings) on 4 vCPUs, summing to 76 s.", "r²SCAN+rVV10 single point, 5 runs (spin-polarised, light settings): from 5 s (12 atoms, 288 k-points) to 17 s (24 atoms, 108 k-points) on 16 vCPUs, summing to 51 s.", "r²SCAN+rVV10 single point, 2 runs (spin-polarised, light settings): 3 s (12 atoms, 288 k-points) and 3 s (24 atoms, 108 k-points) on one H100 GPU.", "r²SCAN+rVV10 relaxation, 3 runs (spin-polarised): from 14 s (6 atoms, 363 k-points, 7 steps) to 45 s (24 atoms, 256 k-points, 2 steps) on 16 vCPUs, summing to 93 s.", "r²SCAN+rVV10 relaxation, 2 runs (spin-polarised, 6 steps): 4 s (6 atoms, 1,024 k-points) and 5 s (24 atoms, 40 k-points) on one H100 GPU.", "r²SCAN+rVV10 single point with band energies, 3 runs (24 atoms, 256 k-points, spin-polarised): from 43 s (bands at 18 k-points) to 2.2 min (bands at 79 k-points) on 16 vCPUs, summing to 3.6 min.", "r²SCAN+rVV10 single point with band energies (24 atoms, 24 k-points, bands at 15 k-points, spin-polarised): 3 s on one H100 GPU.", "r²SCAN+rVV10+SOC single point with band energies (24 atoms, 24 k-points, bands at 15 k-points): 31 s on one H100 GPU.", "Together these used 1.7 vCPU-hours and 50 s of an H100."]}}